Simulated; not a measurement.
{"formula": "Ba3Hf2MoO9", "space_group": "C2/m", "property": "band gap and magnetic moments under pressure", "method": {"name": "r²SCAN+U (U = 2.7 eV on Mo), from cells of slightly less and more volume with the shape and atoms relaxed, at 0 K", "program": "dft", "known_error": "In our tests of r²SCAN on nine mostly stiff crystals without moments, the gap's dE/d ln V was on average 1.0 eV from the measured one and its dE/dP 7 meV per GPa, though a soft crystal's error per GPa can be many times that, and those tests say nothing of a magnet's slopes."}, "notes": ["The slopes leave out spin–orbit coupling, which can change them.", "The remaining notes are on the crystal's structure and ground state.", "The gap in r²SCAN+U may be too narrow, but a U on Mo or W can also open a gap in a crystal that is really a metal.", "r²SCAN+U can choose the wrong magnetic order, or give one to a crystal that really has none.", "With a U, an order of the d orbitals can distort a crystal far more than it really does."], "values": {"gap_slope_with_pressure_meV_per_GPa": -9.4, "gap_slope_with_log_volume_eV": 1.61, "least_direct_gap_slope_with_log_volume_eV": 1.58, "log_moment_slope_with_log_volume": 0.31, "hydrostatic_bulk_modulus_GPa": 171}, "structure": {"cell": {"a": 10.204, "b": 5.84, "c": 7.188, "beta": 90.74}, "sites": [["Ba", "2a", 0, 0, 0], ["Ba", "4i", 0.3327, 0, 0.664], ["Hf", "4i", 0.333, 0, 0.1683], ["Mo", "2c", 0, 0, 0.5], ["O", "2b", 0, 0.5, 0], ["O", "4e", 0.25, 0.25, 0], ["O", "4i", 0.1698, 0, 0.3343], ["O", "8j", 0.0798, 0.2457, 0.6643]], "relaxed_in": "r²SCAN+U (U = 2.7 eV on Mo)", "starting_structure": "a calculated one from the Alexandria database"}, "ground_state": {"method": "r²SCAN+U", "program": "dft", "energy_above_hull_meV_per_atom": 5, "band_gap_eV": 1.1, "band_gap_with_spin_orbit_eV": 1.09, "magnetic_order": "antiferromagnetic"}, "notes_on_the_results": {"notes": ["With 2% less and more volume (steps of 0.02 in ln V), and the shape and atoms relaxed, in the same magnetic order, the pressure changes by +3.57 and −3.26 GPa, which is a bulk modulus of 171 GPa. Each 1% of volume changes a by 0.34%, b by 0.32% and c by 0.33%, and the angles too.", "The r²SCAN+U gap changes by −34 meV when squeezed and by +31 meV when stretched, so dE/d ln V is 1.61 eV and dE/dP is −9.4 meV per GPa.", "The least direct gap changes by −33 meV when squeezed and by +30 meV when stretched, so its dE/d ln V is 1.58 eV and its dE/dP is −9.2 meV per GPa.", "The integral of the spin density's size, which is 0.14 μB per atom, changes by −0.61% when squeezed and by +0.62% when stretched, so d ln m/d ln V is 0.31.", "The remaining notes are on the crystal's structure and ground state.", "The crystal's relaxation began in space group P-3m1 with 15 atoms in the primitive cell, and didn't keep that symmetry."]}, "run_times": {"this_property": ["r²SCAN+U relaxation in a fixed cell, 7 runs (30 atoms, 108 k-points, spin-polarised): from 83 s (2 steps) to 2.9 min (6 steps) on 16 vCPUs (AMD EPYC), summing to 16 min.", "r²SCAN+U single point with band energies, 3 runs (30 atoms, 108 k-points, bands at 49 k-points, spin-polarised): 64 to 96 s each on 16 vCPUs (AMD EPYC), summing to 4.0 min.", "Together these used 5.4 vCPU-hours."]}}